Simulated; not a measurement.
{"formula": "GaAlO3", "space_group": "Pna2_1", "property": "refractive index and optical absorption", "method": {"name": "r²SCAN by independent particles, moved to HSE06's gap, without excitons, local fields, phonons or spin–orbit coupling", "program": "dft", "known_error": "In our tests on 54 crystals with direct gaps over 1.2 eV, it missed the refractive index measured below the gap by 3% on average, while Abbe numbers were about a quarter too high, and absorption near the edge was often only half the measured."}, "notes": ["The remaining notes are on the crystal's structure and ground state.", "The gap in r²SCAN is typically 20 to 30% too narrow, by our tests."], "values": {"refractive_index_at_long_wavelengths": 1.79, "electronic_permittivity": 3.2, "refractive_index_at_589_nm": 1.81, "refractive_index_at_589_nm_by_polarisation": {"along a": 1.82, "along b": 1.81, "along c": 1.81}, "birefringence_at_long_wavelengths": 0.009, "birefringence_at_589_nm": 0.009, "abbe_number": 61, "onset_of_direct_absorption_at_1_per_μm_eV": 5.52, "onset_above_band_gap_eV": 0.07, "onset_of_direct_absorption_at_10_per_μm_eV": 6.66, "direct_absorption_at_589_nm_per_μm": 0, "efficiency_of_an_ideal_solar_cell_0.5_μm_thick_by_direct_absorption_percent": 0.0}, "structure": {"cell": {"a": 4.931, "b": 8.504, "c": 9.164}, "sites": [["Ga", "4a", 0.1726, 0.032, 0], ["Ga", "4a", 0.19, 0.3516, 0.2147], ["Al", "4a", 0.171, 0.3457, 0.7979], ["Al", "4a", 0.1863, 0.6634, 0.9933], ["O", "4a", 0.0064, 0.173, 0.8577], ["O", "4a", 0.009, 0.4894, 0.3686], ["O", "4a", 0.0236, 0.824, 0.8801], ["O", "4a", 0.1439, 0.3354, 0.604], ["O", "4a", 0.1572, 0.6706, 0.629], ["O", "4a", 0.1568, 0.0072, 0.5977]], "relaxed_in": "r²SCAN", "starting_structure": "a calculated one from the Materials Project"}, "ground_state": {"method": "r²SCAN", "program": "dft", "energy_above_hull_meV_per_atom": 27, "magnetic_order": "none"}, "notes_on_the_results": {"notes": ["Every transition is moved up by 1.10 eV, which makes the least direct gap 5.45 eV, as in HSE06. That is also its band gap.", "The transition across r²SCAN's least direct gap, at Γ, is allowed: its Kane energy 2|p|²/m is 2.52 eV, as a mean over polarisations (3.2 along a, 0.00 along b and 4.3 along c). That is summed over the 2 transitions within about 0.03 eV of the lowest.", "Some polarisation reaches 1 per μm at 5.47 eV, and at 5.62 eV all of them do, a spread of 0.14 eV. By axis, it is first reached at 5.51 eV along a, 5.62 eV along b and 5.47 eV along c.", "The onsets share the error of HSE06's gap. In our tests on crystals other than halides to which it gave 4 to 6 eV, HSE06 missed 14 measured band gaps by 0.4 eV on average, nearly always too narrow, and 28 edges of absorption by as much, either way."]}, "run_times": {"this_property": ["HSE06 single point with band energies (40 atoms, 16 k-points, bands at 4 k-points): 46 s on 16 vCPUs (AMD EPYC).", "r²SCAN single point with independent-particle optics (40 atoms, 54 k-points, 95 empty bands): 12 min on 4 vCPUs (AMD EPYC).", "r²SCAN single point with independent-particle optics (40 atoms, 54 k-points, 1 k-point for the optics, 60 empty bands): 22 s on 16 vCPUs (AMD EPYC).", "Together these used 68 vCPU-minutes."]}}